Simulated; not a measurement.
{"formula": "Na4NiI6F", "space_group": "Cm", "property": "relaxed structure and formation energy", "method": {"name": "r²SCAN+U+rVV10 (U = 2.4 eV on Ni)", "program": "dft", "known_error": "On oxides and halides with a U in our tests, it missed measured formation enthalpies by 0.03 eV per atom and volumes by 2% on average. Its competing phases and elements may have used any of our builds. Put on one zero, their energies agreed within 0.13 meV per atom in nine of ten, but about one magnetic run in fifty ended in another state."}, "notes": ["A learned potential took the relaxation's first steps, and DFT finished it. No distortion of lower symmetry was looked for, except any that an order of spins or orbitals brings, so the crystal may be unstable against one.", "The values with spin–orbit coupling rest on a further run, with no atom moved and the spins started along c. All the others leave it out.", "The hull is built from a list of measured and predicted phases of these elements, in the same method. Most of those were relaxed by a learned potential and then loosely by DFT, which in a few left the potential's cell as it was.", "The energies of the metals with a U, and of O₂, F₂ and Cl₂, each have a shift that is fitted to measured formation enthalpies.", "In our tests on fluorides of Cr and Co, the method favoured the metal's higher valence by about 0.2 eV per metal atom, which bears on the energy above the hull.", "A label such as Na1 counts that element's sites, in the structure's order.", "The formation energy is relative to bcc Na, Ni's fitted energy, solid I₂ and F₂'s fitted energy.", "Our list of phases has no other structure of this formula, so none was compared.", "Its gap is called direct or indirect in the zone of the magnetic cell, which is twice as large as the crystal's primitive cell and folds its bands.", "In our tests on five chlorides and bromides, the gap in r²SCAN with a U was up to 1.5 eV too narrow. We have tested no fluoride, whose gap may be several eV too narrow.", "With spin–orbit coupling a gap in r²SCAN+U+rVV10 is usually too narrow, so it needn't be nearer the real one than the gap without.", "r²SCAN+U+rVV10 can choose the wrong magnetic order, or give one to a crystal that really has none."], "caution": "Some of these results are doubtful; see the notes after them.", "structure": {"cell": {"a": 12.165, "b": 10.226, "c": 12.757, "beta": 106.69}, "sites": [["Na", "2a", 0, 0, 0], ["Na", "2a", 0.1349, 0, 0.3608], ["Na", "2a", 0.4065, 0, 0.5207], ["Na", "2a", 0.691, 0, 0.857], ["Na", "4b", 0.2093, 0.1756, 0.6258], ["Na", "4b", 0.2763, 0.3221, 0.096], ["Ni", "2a", 0.3361, 0, 0.9718], ["Ni", "2a", 0.7839, 0, 0.4551], ["I", "2a", 0.2524, 0, 0.164], ["I", "2a", 0.4309, 0, 0.8046], ["I", "2a", 0.6688, 0, 0.6146], ["I", "2a", 0.8788, 0, 0.2877], ["I", "4b", 0.0031, 0.3121, 0.0803], ["I", "4b", 0.1208, 0.3108, 0.3477], ["I", "4b", 0.1791, 0.1864, 0.8706], ["I", "4b", 0.4242, 0.3055, 0.563], ["F", "2a", 0.2296, 0, 0.5318], ["F", "2a", 0.8211, 0, 0.0099]], "relaxed_in": "r²SCAN+U+rVV10 (U = 2.4 eV on Ni)", "before_relaxation": {"source": "a calculated one, made by putting other elements into a structure from the Materials Project or the Crystallography Open Database and relaxing it with the learned potential PET-OMat", "space_group": "F-43m", "cell": {"a": 12.467}, "sites": [["Na", "16e", 0.3525, 0.3525, 0.3525], ["Ni", "4a", 0, 0, 0], ["I", "24f", 0.2176, 0, 0], ["F", "4c", 0.25, 0.25, 0.25]]}}, "values": {"formation_energy_eV_per_atom": -1.158, "energy_above_hull_meV_per_atom": 150, "band_gap_eV": 0.56, "gap_is_direct": true, "least_direct_gap_eV": 0.56, "density_g_per_cm3": 4.07, "volume_Å3_per_atom": 31.67, "magnetic_order": "antiferromagnetic", "kind_of_order_is_decided_in_this_method": true, "net_moment_μB_per_formula_unit": 0.0, "formation_energy_with_spin_orbit_eV_per_atom": -1.151, "band_gap_with_spin_orbit_eV": 0.42, "dimensions_of_bonding": 3, "is_polar": true, "nearest_neighbours_Å": {"Na–F": 2.13, "Ni–I": 2.7}, "neighbours": {"Na1": "1 F at 2.22 Å and 5 I (1 at 3.18, 2 at 3.35 and 2 at 3.63 Å) [1 more I at 4.33 Å]", "Na2 and Na4": "1 F at 2.13 to 2.15 Å and 4 I at 2.98 to 3.23 Å", "Na3": "1 F at 2.20 Å, 4 I (1 at 3.07, 2 at 3.17 and 1 at 3.55 Å) and 3 Na (1 at 3.35 and 2 at 3.55 Å)", "Na5": "1 F at 2.21 Å, 6 I at 3.23 to 3.67 Å and 2 Na at 3.55 and 3.59 Å", "Na6": "1 F at 2.27 Å, 5 I at 3.01 to 3.44 Å and 1 Na at 3.44 Å", "Ni1": "6 I at 2.70 to 2.91 Å [NiI₆ octahedron, angles 85 to 94°]", "Ni2": "6 I at 2.70 to 2.83 Å [NiI₆ octahedron, angles 86 to 94°]", "I1, I3 and I7": "1 Ni at 2.75 to 2.91 Å and 4 Na at 3.03 to 3.63 Å", "I2": "1 Ni at 2.70 Å and 4 Na (1 at 3.04, 2 at 3.49 and 1 at 3.55 Å)", "I4 and I8": "1 Ni at 2.70 to 2.72 Å and 3 Na at 2.98 to 3.33 Å", "I5": "1 Ni at 2.85 Å, 3 Na (1 at 3.14, 1 at 3.27 and 1 at 3.35 Å) and 1 I at 3.30 Å", "I6": "1 Ni at 2.83 Å, 2 Na at 3.18 and 3.67 Å and 1 I at 3.30 Å", "F1": "4 Na (1 at 2.15, 1 at 2.20 and 2 at 2.21 Å)", "F2": "4 Na (1 at 2.13, 1 at 2.22 and 2 at 2.27 Å)"}, "shortest_distances_of_other_pairs_Å": {"Na–Ni": 3.81}, "lowest_mixture_of_other_formulas": [{"formula": "NaI", "space_group": "Fm-3m", "share_of_atoms": 0.611, "formation_energy_eV_per_atom": -1.472, "structure_is_from": "the Materials Project"}, {"formula": "NiI2", "space_group": "R-3m", "share_of_atoms": 0.167, "formation_energy_eV_per_atom": -0.283, "structure_is_from": "the Materials Project"}, {"formula": "NaNiF3", "space_group": "Pnma", "share_of_atoms": 0.139, "formation_energy_eV_per_atom": -2.604, "structure_is_from": "the Materials Project"}, {"formula": "I2", "share_of_atoms": 0.083}], "energy_above_that_mixture_meV_per_atom": 150}, "notes_on_the_results": {"notes": ["The crystal's relaxation began in space group F-43m with 12 atoms in the primitive cell, and didn't keep that symmetry.", "Through its 4 to 6 I and 1 F, each Na shares faces with 0 to 2 Na and 0 to 1 Ni, edges with 2 to 5 Na and 0 to 1 Ni, and corners with 1 to 6 Na and 1 to 4 Ni. Through its 6 I, Ni1 shares faces with 3 Na, edges with 2 Na, and corners with 9 Na. Through its 6 I, Ni2 shares faces with 2 Na, and corners with 11 Na.", "Against the structure on which the magnetic orders were first compared, the lowest one's relaxation shifts atoms by up to 0.62 Å.", "Occupations of the d shells' natural orbitals, out of 1 for each spin, with U = 2.4 eV on Ni: Ni2, majority 1.00 × 3, 0.99 × 2 and minority 1.00 × 3, 0.25, 0.24; Ni1, majority 1.00 × 3, 0.99 × 2 and minority 1.00 × 3, 0.24 × 2.", "Its band edges weren't searched for again with spin–orbit coupling, so its gap with that may be too wide."]}, "run_times": {"relaxation_and_ground_state": ["r²SCAN+U+rVV10 single point, 13 runs (12 atoms): from 8 s (4×4×4 k-mesh, light settings) to 44 s (24 k-points, spin-polarised) on 4 vCPUs, summing to 4.5 min.", "r²SCAN+U+rVV10 single point, 37 runs (spin-polarised): from 10 s (12 atoms, 45 k-points, light settings) to 7.0 min (48 atoms, 64 k-points) on 16 vCPUs, summing to 39 min.", "r²SCAN+U+rVV10 search for the lowest filling of the orbitals, 2 runs (12 atoms, spin-polarised, light settings): 39 s (2×2×2 k-mesh) and 81 s (9 k-points) on 4 vCPUs.", "r²SCAN+U+rVV10 relaxation, 16 runs (spin-polarised): from 16 s (12 atoms, 6×6×6 k-mesh, 2 steps) to 40 min (48 atoms, 64 k-points, 24 steps) on 16 vCPUs, summing to 82 min.", "r²SCAN+U+rVV10 single point with band energies, 4 runs (48 atoms, spin-polarised): from 63 s (9 k-points, bands at 14 k-points) to 7.3 min (64 k-points, bands at 54 k-points) on 16 vCPUs, summing to 16 min.", "r²SCAN+U+rVV10+SOC single point with band energies (48 atoms, 9 k-points, bands at 14 k-points): 9.7 min on 16 vCPUs (Intel Xeon).", "Together these used 40 vCPU-hours."]}}